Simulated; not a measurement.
{"formula": "Al2MoO4(TeO3)2", "space_group": "Pnma", "property": "relaxed structure and formation energy", "method": {"name": "r²SCAN", "program": "dft", "known_error": "On oxides and halides in our tests, it missed measured formation enthalpies by 0.07 eV per atom and volumes by 1% on average. Its competing phases and elements may have used any of our builds. Put on one zero, their energies agreed within 0.13 meV per atom in nine of ten, but about one magnetic run in fifty ended in another state."}, "notes": ["A learned potential took the relaxation's first steps, and DFT finished it. No distortion of lower symmetry was looked for, except any that an order of spins or orbitals brings, so the crystal may be unstable against one.", "The values with spin–orbit coupling rest on a further run, with no atom moved. All the others leave it out.", "The hull is built from a list of measured and predicted phases of these elements, in the same method. Most of those were relaxed by a learned potential and then loosely by DFT, which in a few left the potential's cell as it was.", "In our tests the cohesive energies of 22 transition metals missed by 0.4 eV per atom on average, and a compound carries its elements' errors in proportion.", "A label such as Te1 counts that element's sites, in the structure's order.", "The formation energy is relative to fcc Al, bcc Mo, trigonal Te and O₂ molecules.", "Our list of phases has no other structure of this formula, so none was compared.", "In a wide-gap oxide of Ti, V, Nb, Ta, Mo or W, the gap in r²SCAN is typically 0 to 15% below the measured edge of absorption, by our tests."], "values": {"formation_energy_eV_per_atom": -2.105, "energy_above_hull_meV_per_atom": 0, "cohesive_energy_eV_per_atom": 5.16, "band_gap_eV": 3.42, "gap_is_direct": false, "least_direct_gap_eV": 3.45, "density_g_per_cm3": 4.87, "volume_Å3_per_atom": 12.84, "magnetic_order": "none", "formation_energy_with_spin_orbit_eV_per_atom": -2.097, "band_gap_with_spin_orbit_eV": 3.41, "least_direct_gap_with_spin_orbit_eV": 3.44, "dimensions_of_bonding": 3, "is_polar": false, "nearest_neighbours_Å": {"Mo–O": 1.72, "Al–O": 1.86, "Te–O": 1.87}, "neighbours": {"Al": "6 O at 1.86 to 1.97 Å [AlO₆ octahedron, angles 79 to 101°]", "Mo": "6 O (4 at 1.72 to 1.97 and 2 at 2.33 Å) [MoO₆ octahedron, uneven bonds, angles 70 to 103°]", "Te1": "3 O (2 at 1.87 and 1 at 1.90 Å) [TeO₃ trigonal pyramid]", "Te2": "3 O (2 at 1.90 and 1 at 1.93 Å) [TeO₃ trigonal pyramid]", "O1 and O3": "2 Al at 1.91 to 1.97 Å and 1 Te at 1.90 to 1.93 Å", "O2 and O4": "2 Al at 1.88 to 1.97 Å and 1 Mo at 1.86 to 1.97 Å", "O5": "1 Mo at 1.72 Å", "O6": "1 Al at 1.86 Å, 1 Te at 1.90 Å (Al–O–Te 125°) and 1 Mo at 2.33 Å", "O7": "1 Al at 1.86 Å and 1 Te at 1.87 Å (Al–O–Te 132°)"}, "shortest_distances_of_other_pairs_Å": {"Al–Al": 2.9, "Al–Mo": 3.12}, "lowest_mixture_of_other_formulas": [{"formula": "Al2Te4O11", "space_group": "P2_1/c", "share_of_atoms": 0.453, "formation_energy_eV_per_atom": -1.728, "structure_is_from": "the Materials Project"}, {"formula": "Al2Mo3O12", "space_group": "Pbcn", "share_of_atoms": 0.378, "formation_energy_eV_per_atom": -2.462, "structure_is_from": "the Materials Project"}, {"formula": "Al2TeO6", "space_group": "P4_2/mnm", "share_of_atoms": 0.16, "formation_energy_eV_per_atom": -2.38, "structure_is_by_analogy": true}, {"formula": "Te", "share_of_atoms": 0.009}], "energy_above_that_mixture_meV_per_atom": -10}, "structure": {"cell": {"a": 8.763, "b": 5.888, "c": 14.935}, "sites": [["Al", "8d", 0.0068, 0.0036, 0.1509], ["Mo", "4c", 0.3207, 0.25, 0.1665], ["Te", "4c", 0.2512, 0.25, 0.4922], ["Te", "4c", 0.3119, 0.25, 0.8205], ["O", "4c", 0.0956, 0.25, 0.7962], ["O", "4c", 0.1201, 0.25, 0.1071], ["O", "4c", 0.4005, 0.25, 0.5844], ["O", "4c", 0.4128, 0.25, 0.2786], ["O", "8d", 0.096, 0.522, 0.6132], ["O", "8d", 0.1602, 0.5106, 0.2372], ["O", "8d", 0.1604, 0.5138, 0.9261]], "relaxed_in": "r²SCAN", "before_relaxation": {"source": "a guess, made by putting other elements into another crystal's structure, and relaxing or resizing it with learned potentials", "space_group": "Pnma", "cell": {"a": 8.75, "b": 5.901, "c": 14.952}, "sites": [["Al", "8d", 0.0065, 0.0035, 0.151], ["Mo", "4c", 0.3211, 0.25, 0.1657], ["Te", "4c", 0.2495, 0.25, 0.4925], ["Te", "4c", 0.3119, 0.25, 0.8203], ["O", "4c", 0.0941, 0.25, 0.7963], ["O", "4c", 0.1194, 0.25, 0.1073], ["O", "4c", 0.4023, 0.25, 0.5837], ["O", "4c", 0.4143, 0.25, 0.2772], ["O", "8d", 0.0963, 0.5227, 0.6114], ["O", "8d", 0.1613, 0.511, 0.2362], ["O", "8d", 0.1627, 0.5138, 0.9246]]}}, "notes_on_the_results": {"notes": ["Through its 6 O, Al shares edges with 2 Al and 1 Mo, and corners with 1 Mo and 4 Te. Through its 6 O, Mo shares edges with 2 Al, and corners with 2 Al and 2 Te. Through its 3 O, Te1 shares corners with 4 Al. Through its 3 O, Te2 shares corners with 4 Al and 2 Mo.", "The relaxed crystal is itself among the listed phases, one built by analogy with a form of Ga₂MoTe₂O₁₀.", "No moments survive from a start with parallel spins.", "The band gap is indirect, from Γ to the zone-boundary point k = (0.5, 0, 0). The least direct gap lies at Γ. Here k is in the reciprocal axes of the conventional cell."]}, "run_times": {"relaxation_and_ground_state": ["The learned potential PET-MAD, first guess at the structure, which DFT may not use (60 atoms): 11 s on 4 vCPUs (AMD EPYC).", "r²SCAN single point, 2 runs (60 atoms): 12 s (12 k-points, spin-polarised) and 29 s (60 k-points) on 16 vCPUs (Intel Xeon).", "r²SCAN single point (60 atoms, 8 k-points): 13 s on 4 vCPUs (AMD EPYC).", "r²SCAN relaxation (60 atoms, 12 k-points, 9 steps): 27 s on 16 vCPUs (Intel Xeon).", "r²SCAN single point with band energies, 2 runs (60 atoms, 12 k-points): 29 s (bands at 26 k-points) and 95 s (bands at 81 k-points) on 16 vCPUs (Intel Xeon).", "r²SCAN+SOC single point with band energies (60 atoms, 8 k-points, bands at 15 k-points): 91 s on 16 vCPUs (Intel Xeon).", "Together these used 77 vCPU-minutes."]}}